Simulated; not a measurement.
{"formula": "Ca2VO4Cl", "space_group": "Pbcm", "property": "point defect", "of": {"defect": "La on Ca's site", "site": ["Ca", "4d", 0.3603, 0.528, 0.25]}, "method": {"name": "HSE06 supercell at one k-point, with the atoms held where r²SCAN left them after a search in PBEsol, and corrected for its size", "program": "VASP 6.6.1, with our DFT code for the band gap and the permittivities, and pydefect 0.10.1 for the correction"}, "notes": ["Where La has a partly filled d or f shell, its levels are less sure, since its structures and spins come from semilocal functionals, and a hybrid too can misplace such a shell.", "Each charge's spin was chosen at a k-point that splits degenerate levels, and in PBEsol unless another came close there, so a higher one may be the true one. Only the nearest neighbours are listed, so longer bonds may be left out.", "In such a compound of V, HSE06's gap may be too wide as well as too narrow, and the levels' depths err with it.", "The remaining notes are on the crystal's structure and ground state.", "In our tests on thirteen oxides of pentavalent V, the gap in r²SCAN was from 13% narrower than the measured one to 30% wider, and more often wider."], "caution": "Some of these results are doubtful; see the notes after them.", "values": {"host_band_gap_eV": 4.93, "stable_charges": null, "transition_levels": [{"charges": "+1/-1", "above_valence_band_eV": null, "below_conduction_band_eV": null}]}, "structure": {"cell": {"a": 6.291, "b": 7.13, "c": 11.036}, "sites": [["Ca", "4c", 0.1207, 0.25, 0], ["Ca", "4d", 0.3603, 0.528, 0.25], ["V", "4c", 0.6258, 0.25, 0], ["O", "8e", 0.2107, 0.5651, 0.0286], ["O", "8e", 0.464, 0.231, 0.624], ["Cl", "4d", 0.0146, 0.808, 0.25]], "relaxed_in": "r²SCAN", "starting_structure": "a measured one from the Crystallography Open Database"}, "ground_state": {"method": "r²SCAN", "program": "our DFT code", "energy_above_hull_meV_per_atom": 0, "magnetic_order": "none"}, "notes_on_the_results": {"notes": ["Charges from +1 to −3 were calculated, in a supercell of 64 atoms whose images lie 9.5 Å apart. There, at one mean-value k-point, away from Γ, VASP relaxed 20 defect structures with PBEsol, and then, with r²SCAN, the best at each charge that the defect held. A relaxation stops, often at its first step in the second functional, once it is predicted to gain under 4 meV more in the first or 8 meV in the second, and that gain is counted. One that runs out of steps may have up to 50 meV left. The size correction (after Kumagai and Oba) uses a static permittivity of 8.7 to 11.1 by axis. Of two sites it is on the one that is lowest at a charge of +1, by 0.08 eV in PBEsol. Its other charges were started only there, and on another site its levels may differ.", "VASP then ran HSE06 on three of the defect's structures and on the perfect cell, with the atoms held. Those are the states that were stable in r²SCAN or might become so, with any other spin that lay lowest in PBEsol but that neither of the two could hold, and the hybrid hasn't tested any other charge. The valence-band top is the perfect cell's highest level, moved by r²SCAN's step from its k-point to the true top, and the gap of 4.9 eV is HSE06's by our DFT code.", "The study in r²SCAN has these doubts. At a charge of −1, but for the move of the conduction-band bottom to HSE06's, electrons are bound hardly more deeply than in the perfect crystal, if at all, and may lie on the host. So that charge isn't counted. Whether a charge more negative than 0 is stable isn't known, since that turns on an energy that this method can't give. The hybrid ran only on its structures, so a level beside a charge of −1 isn't settled here either.", "As the Fermi level rises through the gap, the defect's charge seems to go from +1 to −1. (+1/−1) isn't settled, and came out 3.71 eV above the valence-band top and 1.22 eV below the conduction-band bottom. It takes more than one electron at once (negative U), and there the charge 0 lies 0.22 eV higher.", "Counting from the valence-band top, the study from r²SCAN's energies, in the same gap, has (+1/0) at 3.91 eV; (0/−1) at 4.14 eV. Not all of that study's levels are settled.", "At a charge of +1, it has 6 O at 2.43 to 2.59 Å and 2 Cl at 2.87 to 2.95 Å, where Ca had 6 O at 2.40 to 2.63 Å and 2 Cl at 2.83 to 2.95 Å. At a charge of −1, with two unpaired electrons and 97% of the atoms' spin on two V, it has 6 O at 2.43 to 2.50 Å and 2 Cl at 2.95 to 3.02 Å, where Ca had 6 O at 2.40 to 2.63 Å and 2 Cl at 2.83 to 2.95 Å.", "At a charge of 0, HSE06 leaves a force of 1.9 eV/Å, net of any in the perfect cell, on an atom of a localised state that misses being stable by 0.22 eV, so that state might gain up to some tenths of an eV by relaxing."], "on_the_method": {"known_error": "Twenty donors' levels were 0.13 eV from measured ones on average, but the eight deeper than 0.1 eV were 0.3 off and the worst 1.2."}}, "run_times": {"this_property": ["Our DFT code, r²SCAN single point (32 atoms, 24 k-points): 44 s on 4 vCPUs (Intel Xeon).", "Our DFT code, HSE06 single point with band energies (32 atoms, 12 k-points, bands at 1 k-point): 3.4 min on 16 vCPUs (Intel Xeon).", "Our DFT code, r²SCAN single point with band energies (32 atoms, 54 k-points, bands at 4 k-points): 11 s on 16 vCPUs (Intel Xeon).", "Our DFT code, r²SCAN DFPT Γ-point phonons, permittivity and Born charges with their ground state (32 atoms, 24 k-points, further k-points of its own for the field's response): 2.1 min on 16 vCPUs (Intel Xeon).", "pydefect, finite-size charge corrections, 22 runs: 2 to 3 s each on 4 vCPUs (AMD EPYC), summing to 53 s.", "Its runs, timed or not, include those on the perfect crystal, and the semilocal search for the defect's structures."]}}